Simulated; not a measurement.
{"step": "AlClI* → AlCl* + I*", "face": "Ni₂Al₃(10-11)", "about": "Part of a network of reactions for the thermal atomic layer deposition of Ni2Al3 on itself. The slab was cut from the crystal at rev-vdW-DF2's lattice (a = 4.023, c = 4.895 Å), and is 8.5 Å thick, with its lowest 56% of atoms held and Al outermost. In rev-vdW-DF2 it had the lowest surface energy of 27 endings of 9 low-index faces that aren't polar, each in its smallest cell, at chemical potentials midway between those of the film's equilibria with its two neighbouring solids. In rev-vdW-DF2's tests of this slab with Cl, CO and an adatom, a finer k-mesh than the energies' moved an energy of adsorption by up to 0.01 eV (0.9%), a wider cell (where the site was the same) by 0.01 eV (0.9%), and more held layers by 0.04 eV (2.9%), where the percentages are of those energies' mean size.", "method": "Plane-wave PAW DFT in our DFT code. rev-vdW-DF2 made the structures and vibrations, from starts that learned potentials proposed, and r²SCAN+rVV10, optB88-vdW and RPBE are single points on those structures. optB88-vdW is close kin to rev-vdW-DF2, so their agreement shows little, and RPBE has no dispersion, so it binds large fragments too weakly. A star marks what is adsorbed. Each fragment is alone in its cell on a clean face, where a film that grows is crowded and rough. Energies are electronic, with no zero-point energy unless they say so. The slab is Al60Ni30, with its lowest 50 atoms held, in a cell of 1.21 nm² by 25 Å, with a dipole correction. Its k-mesh is 2×2 shifted for structures and 3×3 for energies, which are extrapolated from a Gaussian smearing of 0.2 eV. Each energy had a search for lower electronic states. rev-vdW-DF2's also tested for a magnet, and the other methods have spin only where it found one. Wavenumbers are with the slab held still, so by the reduced mass the stretch of a bond to one of its atoms is too low, by up to about half where that atom is much the lighter. Reactants and products are each at their lowest found, and apart, from runs that aren't among those timed here. Atoms count as bonded within 1.22 times the sum of their covalent radii plus 0.1 Å, and hollows of different stacking aren't told apart.", "search": "The learned potential PET-MAD began 18 scans and 40 guesses with the bonds half made, and refined the lowest, which it also tried at 24 other places. Another learned potential climbed from 32 copies of the lowest tops. DFT tried 3 of the lowest paths, and a lower one may exist. Moves between sites and conformers are taken to be faster than the step. One calculator jumped between all these structures, which is the likely cause of any warning on its trajectory's energy.", "known_errors": ["Against 15 barriers of small molecules on Ru, Rh, Ir and NiAl, derived from measurements (three are those of functionals that match molecular beams, one of them RPBE), the mean absolute error was 0.41 eV (46% of the mean size) in rev-vdW-DF2, 0.50 (55%) in r²SCAN+rVV10, 0.35 (39%) in optB88-vdW and 0.16 (18%) in RPBE. On average rev-vdW-DF2 put the 7 from the gas 0.56 eV (77%) too low, the 5 splittings on the surface 0.29 eV (31%) too low and the 3 recombinations 0.28 eV (22%) too high. In rev-vdW-DF2, 29 differences between them of over 0.2 eV (0.87 on average) were 58% off, and 86% had the right sign. So rev-vdW-DF2 missed our pass mark (0.2 eV and 25%, with differences under 50% off and 85% right in sign). RPBE met it. Trends between faces are barely tested. No measured case had a halogen, a precursor or a large ligand, or was on Mo or a silicide.", "In all 26 whole reactions that were checked against tabulated enthalpies (of metal halides, carbonyls and RuO₄), all four methods put the way from the gaseous precursor to the film too far uphill, by a mean 1.6 to 1.9 eV a molecule (47% to 57% of the mean size). Their spread doesn't show this error, and how it's shared among the steps is unknown.", "A random 162 steps were searched again on PET-MAD alone, about three times as hard and from another seed. In rev-vdW-DF2 its top was over 0.1 eV lower (about 14% of a typical barrier) in 24, and that much higher in 11. Only 10 of the lower ones were converged saddles that lead to the products, and those were at most 0.5 eV lower.", "As a test of the program alone, VASP made r²SCAN+rVV10 single points on the same structures for 1099 steps of smaller fragments without spin. Its barriers differed from our DFT code's by a mean 0.004 eV (0.6% of their mean size), and by at most 0.03."], "outcome": "The top is a saddle that was converged on DFT's forces, with a negative curvature along its mode. DFT relaxations from its two sides gave the structures before and after it. Those could stop at 0.05 eV/Å, so either may be a shelf and no true minimum.", "top_above_the_reactants_eV": {"rev-vdW-DF2": 0.13, "r²SCAN+rVV10": 0.02, "optB88-vdW": 0.17, "RPBE": 0.16, "range": "0.15 eV, 125% of their mean size (0.15 eV without RPBE)"}, "reaction_energy_eV": {"rev-vdW-DF2": -0.55, "r²SCAN+rVV10": -0.67, "optB88-vdW": -0.51, "RPBE": -0.69, "range": "0.18 eV, 30% of their mean size (0.16 eV without RPBE)", "signs": "agree"}, "rates": {"about": "By transition-state theory, at kT/h over the highest in free energy of the top and the two sides, with no tunnelling, diffusion or count of equivalent paths. Where two fragments meet, a constant is per site, and is to be multiplied by both coverages. The adsorbate's atoms vibrate harmonically on a rigid slab, with imaginary modes and those under 50 cm⁻¹ raised to that, which understates the entropy of what is loosely bound.", "°C": [200, 300, 400], "forward": {"rev-vdW-DF2_zero_point_change_to_the_top_eV": 0.0, "rev-vdW-DF2_prefactor_over_the_top_at_300_°C_per_s": "1.2e+12", "log10_rate_constant_per_s": {"rev-vdW-DF2": [10.8, 11.0, 11.2], "r²SCAN+rVV10": [11.9, 11.9, 11.9], "optB88-vdW": [10.3, 10.6, 10.9], "RPBE": [10.4, 10.7, 10.9], "range": [1.6, 1.3, 1.0], "range_without_RPBE": [1.6, 1.3, 1.0]}}, "backward": {"rev-vdW-DF2_zero_point_change_to_the_top_eV": 0.0, "rev-vdW-DF2_prefactor_over_the_top_at_300_°C_per_s": "1.1e+12", "log10_rate_constant_per_s": {"rev-vdW-DF2": [4.8, 6.1, 7.0], "r²SCAN+rVV10": [4.6, 5.9, 6.8], "optB88-vdW": [4.8, 6.1, 7.0], "RPBE": [3.1, 4.6, 5.7], "range": [1.7, 1.5, 1.3], "range_without_RPBE": [0.2, 0.2, 0.2]}}}, "in_rev-vdW-DF2": {"apart": {"AlClI*": "Al to 2 Al; I to 1 Al", "AlCl*": "Al to 4 Al", "I*": "I to 2 Al"}, "along_the_path": {"before": {"eV_against_the_top_on_the_structures_mesh": -0.01, "parting_Al1–I3_Å": 2.79, "bonded": "Al to 4 Al; I to 1 Al"}, "top": {"eV_against_the_top_on_the_structures_mesh": 0.0, "parting_Al1–I3_Å": 3.02, "bonded": "Al to 4 Al; I to 1 Al"}, "after": {"eV_against_the_top_on_the_structures_mesh": -0.27, "parting_Al1–I3_Å": 3.94, "bonded": "Al to 4 Al; I to 2 Al"}}, "at_the_top": {"bonds_to_the_slab_Å": {"Al1–Al(s)": [2.61, 2.68, 2.68, 2.79], "I3–Al(s)": [2.73]}, "own_bonds_Å": {"Al1–Cl2": 2.14, "Al1–I3": 3.02}, "bader_charge_e": -0.65, "bader_charges_e": {"Al1": 0.85, "Cl2": -0.82, "I3": -0.68}, "work_function_eV": {"clean": 3.87, "with_it": 4.77}, "largest_move_of_a_slab_atom_Å": 0.28, "wavenumbers_cm-1": "20i 18 39 80 101 136 148 193 494", "structure_Å": "Al1 0.00 0.00 1.95; Cl2 -0.38 -0.55 3.98; I3 1.52 2.49 2.72; Al(s) -1.58 1.11 0.08; Al(s) 1.72 -0.87 0.09; Al(s) 1.08 1.81 0.12; Al(s) -0.95 -1.60 0.12"}}, "run_times": ["a search for a fragment's poses with the learned potential PET-MAD (93 atoms): 434 s on 16 vCPUs (Intel Xeon).", "a search for a step's saddles with the learned potential PET-MAD (93 atoms): 407 s on 16 vCPUs (AMD EPYC).", "rev-vdW-DF2 search for a saddle and its ends in our DFT code, with the learned potential PET-MAD choosing the steps, 2 runs (93 atoms): 240 to 640 s each on 16 vCPUs (AMD EPYC).", "rev-vdW-DF2 relaxation of a slab in our DFT code (90 atoms): 31 s on 16 vCPUs (AMD EPYC).", "rev-vdW-DF2 single point on a slab in our DFT code, with a search for lower electronic states, 3 runs (90 to 93 atoms): 43 to 650 s each on 16 vCPUs (Intel Xeon).", "r²SCAN+rVV10 single point on a slab in our DFT code, with a search for lower electronic states, 2 runs (90 to 93 atoms): 125 to 135 s each on 16 vCPUs (AMD EPYC).", "optB88-vdW single point on a slab in our DFT code, with a search for lower electronic states, 2 runs (90 to 93 atoms): 32 to 88 s each on 16 vCPUs (AMD EPYC, Intel Xeon).", "RPBE single point on a slab in our DFT code, with a search for lower electronic states, 2 runs (90 to 93 atoms): 42 to 56 s each on 16 vCPUs (AMD EPYC).", "searches for saddles and their ends with a learned potential, and not DFT (93 atoms): 23 s on one shared H100.", "rev-vdW-DF2 force constants of an adsorbate by finite differences in our DFT code (93 atoms): 254 s on 16 vCPUs (AMD EPYC)."]}